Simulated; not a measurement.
{"formula": "CsMoO2F3", "space_group": "Imma", "property": "large polarons", "method": {"name": "r²SCAN, by Fröhlich's model and Feynman's solution of it, from the band masses, the Born charges and the vibrations at Γ", "program": "dft", "known_error": "In our tests on six simple semiconductors and halides, the electrons' coupling lay within 20% of the value that follows from measurements in five (listed by Devreese, arXiv:cond-mat/0004497) and was half of it in CuCl (whose measured phonon we took from memory), and holes, edges of d or f bands and compounds of Pb, Bi or Po weren't tested."}, "notes": ["Masses are in electron masses, at the polar phonons' energy from each band edge, and α is the Fröhlich coupling. The model leaves out short-range forces, which can trap a carrier whatever its α.", "Here k is in the reciprocal vectors of the cell that is given.", "The remaining notes are on the crystal's structure and ground state.", "In a wide-gap oxide of Ti, V, Nb, Ta, Mo or W, the gap in r²SCAN is typically 0 to 15% below the measured edge of absorption, by our tests."], "caution": "Some of these results are doubtful; see the notes after them.", "structure": {"cell": {"a": 5.615, "b": 6.411, "c": 14.268}, "sites": [["Cs", "4e", 0, 0.25, 0.6299], ["Mo", "4e", 0, 0.25, 0.135], ["O", "8i", 0.2355, 0.25, 0.0605], ["F", "4c", 0.25, 0.25, 0.25], ["F", "8h", 0, 0.0394, 0.8333]], "relaxed_in": "r²SCAN", "starting_structure": "a measured one from the Crystallography Open Database"}, "values": {"electron_frohlich_coupling": null, "electron_polaron_binding_meV": null, "electron_polaron_mass_m_e": null, "hole_frohlich_coupling": null, "hole_polaron_binding_meV": null, "hole_polaron_mass_m_e": null, "mean_longitudinal_polar_phonon_meV": null}, "ground_state": {"method": "r²SCAN", "program": "dft", "energy_above_hull_meV_per_atom": 0, "magnetic_order": "none"}, "notes_on_the_results": {"notes": ["A vibration at Γ is imaginary, at 36i cm⁻¹, so the crystal would distort. That vibration's kinetic energy is 83% F and 14% O.", "ε∞ is 2.49. What follows is for the undistorted crystal, and leaves out any vibration that stays imaginary with the long wave's own field. By the others, 1/ε∞ − 1/ε₀, as a mean over directions, is 0.287. The longitudinal polar modes that screen most lie between 8 and 80 meV. One mean stands for them only roughly. Of all this, only ε∞ counts as a value.", "Electrons, at the zone-boundary point k = (0, 0.5, 0.5): the conductivity mass is 3.4, and α uses ⟨√m⟩² = 5.0. Summed over the polar modes, α is 15.51, and with a mean phonon of 27 meV the length √(ħ/2mω) is 5.3 Å. The polaron is bound by 761 meV, and its mass is 14000. With the band's anisotropy, the coupling is taken to add to the polaron's mass as α = 21.88 would in a round band. By direction and band, the masses run from about 2.1 to 110 or more, so one mass stands for them only roughly. The polaron's binding and mass are unsure, since so strongly coupled a carrier may well trap itself and hop, which a large polaron's model doesn't describe. None of these numbers for the electrons counts as a value, since the crystal would distort, and since in r²SCAN another valley at a point near k = (0, 0.46, 0), or a flat stretch of the band, lies within 0.05 eV of their edge, and the model leaves that out.", "Holes, at the zone-boundary point k = (0, 0, 1): the conductivity mass is 4.4, and α uses ⟨√m⟩² = 6.2. Summed over the polar modes, α is 19.06, and with a mean phonon of 25 meV the length √(ħ/2mω) is 5.0 Å. The polaron is bound by 1030 meV, and its mass is 40000. With the band's anisotropy, the coupling is taken to add to the polaron's mass as α = 26.57 would in a round band. By direction and band, the masses run from about 1.8 to 34 or more, so one mass stands for them only roughly. The polaron's binding and mass are unsure, since so strongly coupled a carrier may well trap itself and hop, which a large polaron's model doesn't describe. None of these numbers for the holes counts as a value, since the crystal would distort."]}, "run_times": {"this_property": ["r²SCAN DFPT Γ-point phonons, permittivity and Born charges with their ground state (14 atoms, 32 k-points, further k-points of its own for the field's response): 26 s on 16 vCPUs (Intel Xeon).", "r²SCAN single point with band energies (14 atoms, 32 k-points, bands at 105 k-points): 11 s on 16 vCPUs (Intel Xeon).", "r²SCAN single point with band energies, 3 runs (14 atoms, 32 k-points): from 10 s (bands at 10 k-points) to 22 s (bands at 56 k-points) on 4 vCPUs (Intel Xeon), summing to 43 s.", "Together these used 13 vCPU-minutes."]}}